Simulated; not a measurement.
{"formula": "NbSiAs", "space_group": "P4/nmm", "property": "Seebeck coefficient against doping and temperature", "of": {"carriers": "holes"}, "method": {"name": "Boltzmann equation at a constant relaxation time, on r²SCAN's bands with spin–orbit coupling", "program": "The DFT code and BoltzTraP2 26.3.1", "known_error": "In our tests on six undoped semimetals at 300 K, it had the wrong sign in four, and missed the measured coefficients by 9 to 177 μV/K. In later tests with the DFT code on ScAs and WSi₂, whose bands overlap by over 1 eV, it had the right signs, and missed their small coefficients by up to 7 μV/K. Our only test on a doped crystal whose bands overlap by over 0.1 eV in r²SCAN was Cu₃SbSe₄, which is really a semiconductor, and there it missed measured coefficients by up to 340 μV/K."}, "notes": ["Each mass is that of one parabolic band with as many holes and the same conductivity or Seebeck coefficient. Those are of the holes alone, and count the undoped crystal's own among them.", "The values without an axis are for grains of all orientations side by side.", "While one sign of carrier conducts, the coefficient depends on how the relaxation time changes with energy, and not on its length. The second set of values has scattering in proportion to the density of states, which in doped crystals missed measurements by more, nearly always falling short, and sometimes had the wrong sign. Among undoped semimetals it had the measured sign in CoSi, NbP, NbAs, TaAs and ScAs, but on r²SCAN's bands not in Fe₂VAl.", "Doping only moves the Fermi level in the static crystal's bands, which is crude at 10²¹ per cm³. Phonon drag and polarons are left out, and whether the crystal can be so doped or so heated isn't calculated."], "caution": "Some of these results are doubtful; see the notes after them.", "values": {"net_doping_per_cm3": [1e+18, 1e+19, 1e+20, 1e+21], "seebeck_coefficient_microvolt_per_K": {"300 K": [4, 4, 8, 17], "600 K": [-6, -5, -2, 18], "900 K": [-10, -10, -8, 13]}, "seebeck_coefficient_with_scattering_by_density_of_states_microvolt_per_K": {"300 K": [-9, -9, -10, -5], "600 K": [-10, -10, -10, -5], "900 K": [-10, -10, -10, -2]}, "seebeck_coefficient_by_axis_microvolt_per_K": {"a": {"300 K": [10, 10, 14, 20], "600 K": [4, 4, 7, 26], "900 K": [0, 1, 3, 25]}, "c": {"300 K": [-12, -11, -7, 11], "600 K": [-29, -28, -26, -7], "900 K": [-37, -36, -35, -22]}}, "conductivity_over_relaxation_time_1e18_per_ohm_m_s": {"300 K": [80, 80, 81, 98], "600 K": [91, 91, 91, 98], "900 K": [100, 100, 100, 100]}, "conductivity_over_relaxation_time_by_axis_1e18_per_ohm_m_s": {"a": {"300 K": [86, 86, 87, 110], "600 K": [98, 98, 98, 110], "900 K": [110, 110, 110, 120]}, "c": {"300 K": [68, 68, 67, 74], "600 K": [79, 79, 77, 74], "900 K": [86, 86, 85, 77]}}, "undoped_seebeck_coefficient_microvolt_per_K": {"300 K": 4, "600 K": -6, "900 K": -10}, "undoped_seebeck_coefficient_with_scattering_by_density_of_states_microvolt_per_K": {"300 K": -9, "600 K": -10, "900 K": -10}, "undoped_seebeck_coefficient_by_axis_microvolt_per_K": {"a": {"300 K": 10, "600 K": 4, "900 K": 0}, "c": {"300 K": -12, "600 K": -29, "900 K": -37}}, "undoped_conductivity_over_relaxation_time_1e18_per_ohm_m_s": {"300 K": 80, "600 K": 91, "900 K": 100}, "undoped_conductivity_over_relaxation_time_by_axis_1e18_per_ohm_m_s": {"a": {"300 K": 86, "600 K": 98, "900 K": 110}, "c": {"300 K": 68, "600 K": 79, "900 K": 86}}, "undoped_carriers_of_each_sign_per_cm3": {"300 K": 4.1e+20, "600 K": 5.7e+20, "900 K": 7.7e+20}, "fermi_level_below_the_valence_band_top_eV": {"300 K": [0.4, 0.4, 0.41, 0.49], "600 K": [0.4, 0.4, 0.41, 0.48], "900 K": [0.4, 0.4, 0.4, 0.48]}, "conductivity_mass_in_electron_masses": {"300 K": [0.35, 0.35, 0.36, 0.48], "600 K": [0.43, 0.43, 0.44, 0.54], "900 K": [0.53, 0.53, 0.54, 0.62]}, "seebeck_mass_in_electron_masses": {"300 K": [1.5, 1.5, 1.5, 1.5], "600 K": [1.4, 1.4, 1.4, 1.5], "900 K": [1.4, 1.4, 1.4, 1.5]}, "highest_power_factor_over_relaxation_time_1e10_W_per_m_K2_s": {"300 K": 3.1, "600 K": 3.1, "900 K": 1.7}, "doping_at_that_power_factor_per_cm3": {"300 K": 8e+20, "600 K": 1e+21, "900 K": 1e+21}, "seebeck_coefficient_at_that_power_factor_microvolt_per_K": {"300 K": 18, "600 K": 18, "900 K": 13}, "overlap_of_these_bands_eV": 0.77}, "structure": {"origin_choice": 2, "cell": {"a": 3.503, "c": 7.922}, "sites": [["Nb", "2c", 0.25, 0.25, 0.2542], ["Si", "2a", 0.75, 0.25, 0], ["As", "2c", 0.25, 0.25, 0.6134]], "relaxed_in": "r²SCAN", "starting_structure": "a measured one from the Crystallography Open Database"}, "ground_state": {"method": "r²SCAN", "program": "dft", "energy_above_hull_meV_per_atom": 0, "magnetic_order": "none"}, "notes_on_the_results": {"notes": ["The undoped crystal's own electrons and holes change the coefficient by 10 μV/K or more up to 10²¹ per cm³ at 300 K, up to 10²¹ at 600 K and up to 10²¹ at 900 K, and the second set's often at heavier doping and lower temperature too. Those values, of which some even have their sign reversed, hang on the overlap, and on giving electrons and holes the same relaxation time. r²SCAN can close a real gap. HSE06 gives these bands no gap.", "The bands have an overlap of 0.77 eV, against an overlap of 0.70 eV without spin–orbit coupling. A narrow gap or an overlap can change much with the method, and these results with it.", "Within 0.3 eV of their top, the valence bands have maxima at Z (one valley) and at Z (one valley, 0.25 eV lower). Valleys with a barrier of under 15 meV between them count as one.", "BoltzTraP2 interpolated the bands from 682 k-points that symmetry leaves distinct, and misses further points in and around the overlap by about 3 meV.", "If the real crystal has a gap, even HSE06 may leave it too narrow or closed, since the structure was relaxed without one, which can move the bonds that set it.", "The undoped values hang on the overlap, and the coefficient above all on the assumption that electrons and holes have the same relaxation time. At 300 K the two sets disagree even in its sign, so the bands alone don't settle it.", "The highest power factor is sought among the dopings of 10¹⁷ to 10²¹ per cm³ that give the coefficient the carriers' own sign, and leave the Fermi level within 0.5 eV of the overlap. At 600 and 900 K it is still rising at one of those limits. At 300, 600 and 900 K its coefficient is under 100 μV/K in size, so the carriers' own conduction of heat would leave a poor thermoelectric."]}, "run_times": {"this_property": ["r²SCAN+SOC single point with band energies, 4 runs (6 atoms, 576 k-points): from 11 s (bands at 50 k-points) to 20 s (bands at 269 k-points) on 16 vCPUs (AMD EPYC), summing to 66 s.", "BoltzTraP2, band interpolation and Boltzmann transport (6 atoms, 9 bands, 682 irreducible k-points): 31 s on 4 vCPUs (AMD EPYC).", "BoltzTraP2, band interpolation and search for valleys (6 atoms, 9 bands, 682 irreducible k-points): 26 s on 4 vCPUs (AMD EPYC).", "Together these used 21 vCPU-minutes."]}}